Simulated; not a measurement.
{"formula": "ZrSi2O6", "space_group": "C2/c", "property": "large polarons", "method": {"name": "r²SCAN, by Fröhlich's model and Feynman's solution of it, from the band masses, the Born charges and the vibrations at Γ", "program": "dft", "known_error": "In our tests on six simple semiconductors and halides, the electrons' coupling lay within 20% of the value that follows from measurements in five (listed by Devreese, arXiv:cond-mat/0004497) and was half of it in CuCl (whose measured phonon we took from memory), and holes, edges of d or f bands and compounds of Pb, Bi or Po weren't tested."}, "notes": ["Masses are in electron masses, at the polar phonons' energy from each band edge, and α is the Fröhlich coupling. The model leaves out short-range forces, which can trap a carrier whatever its α.", "Here k is in the reciprocal vectors of the cell that is given.", "The remaining notes are on the crystal's structure and ground state.", "The gap in r²SCAN is typically 20 to 30% too narrow, by our tests."], "caution": "Some of these results are doubtful; see the notes after them.", "structure": {"cell": {"a": 9.901, "b": 9.202, "c": 5.373, "beta": 109.2}, "sites": [["Zr", "4e", 0, 0.1175, 0.25], ["Si", "8f", 0.2011, 0.4208, 0.2432], ["O", "8f", 0.1228, 0.0643, 0.6418], ["O", "8f", 0.1447, 0.2553, 0.2124], ["O", "8f", 0.1442, 0.4998, 0.9595]], "relaxed_in": "r²SCAN", "starting_structure": "a calculated one from the Alexandria database"}, "values": {"electron_frohlich_coupling": 7.46, "electron_polaron_binding_meV": null, "electron_polaron_mass_m_e": null, "hole_frohlich_coupling": null, "hole_polaron_binding_meV": null, "hole_polaron_mass_m_e": null, "mean_longitudinal_polar_phonon_meV": 87}, "ground_state": {"method": "r²SCAN", "program": "dft", "energy_above_hull_meV_per_atom": 58, "magnetic_order": "none"}, "notes_on_the_results": {"notes": ["ε∞ is 2.99 and ε₀ is 7.40, and 1/ε∞ − 1/ε₀, as a mean over directions, is 0.199. The longitudinal polar modes that screen most lie between 39 and 146 meV. One mean stands for them only roughly.", "Electrons, at a point near k = (0.4, 0.29, −0.31): the conductivity mass is 6.5, and α uses ⟨√m⟩² = 8.3. Summed over the polar modes, α is 7.46, and with a mean phonon of 87 meV the length √(ħ/2mω) is 2.3 Å. The polaron is bound by 766 meV, and its mass is 530. With the band's anisotropy, the coupling is taken to add to the polaron's mass as α = 9.42 would in a round band. By direction and band, the masses run from about 2.9 to 20 or more, so one mass stands for them only roughly. The polaron's binding and mass count as no value, since so strongly coupled a carrier may well trap itself and hop, which a large polaron's model doesn't describe.", "Holes, at the zone-boundary point k = (1, 0, 0): the conductivity mass is 3.4, and α uses ⟨√m⟩² = 4.8. Summed over the polar modes, α is 5.65, and with a mean phonon of 87 meV the length √(ħ/2mω) is 3.0 Å. The polaron is bound by 543 meV, and its mass is 100. With the band's anisotropy, the coupling is taken to add to the polaron's mass as α = 7.94 would in a round band. By direction and band, the masses run from about 1.6 to 28 or more, so one mass stands for them only roughly. The polaron's binding and mass are unsure, since so strongly coupled a carrier may well trap itself and hop, which a large polaron's model doesn't describe. None of these numbers for the holes counts as a value, since in r²SCAN another valley at Γ, or a flat stretch of the band, lies within 0.05 eV of their edge, and the model leaves that out."]}, "run_times": {"this_property": ["r²SCAN DFPT Γ-point phonons, permittivity and Born charges with their ground state (18 atoms, 45 k-points, further k-points of its own for the field's response): 26 s on 16 vCPUs (AMD EPYC).", "r²SCAN single point with band energies, 2 runs (18 atoms, 45 k-points): 10 s (bands at 105 k-points) and 16 s (bands at 393 k-points) on 16 vCPUs (AMD EPYC).", "r²SCAN single point with band energies, 3 runs (18 atoms, 45 k-points): from 8 s (bands at 1 k-point) to 12 s (bands at 5 k-points) on 4 vCPUs (AMD EPYC), summing to 30 s.", "Together these used 16 vCPU-minutes."]}}